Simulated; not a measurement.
{"series": "Os adatoms on metals' close-packed faces", "what_changes": "the substrate's metal", "about": "These values are gathered from the members' own records, and the series may have further members that aren't given here. A pair of members is compared in the methods that have both. The methods disagree on it if two put it in opposite orders, each by more than any stated margin, and it's otherwise too close to tell if one is within that margin. Signs are counted likewise. A percentage is null where the mean size is within the margin. Agreement between methods doesn't show that they're right.", "quantities": [{"quantity": "barrier for exchange with a surface atom, in eV", "methods_and_checks": ["Plane-wave PAW in the DFT code. Sites and paths were searched on a learned potential that was corrected to each member's first method, and were converged in every semilocal one, while any hybrid's values are single points. In an exchange the adatom takes a surface atom's place, and that atom becomes the adatom. On flat faces, mostly of metals, r²SCAN+rVV10's barriers have a median error of 26% against 87 measurements, which misses our mark of 20%."], "members": [{"member": "Mg(0001)", "note": "Its own record lists a doubt, and the adatom is only metastable on the surface. A rearranged structure has an adsorption energy of -7.15 eV in r²SCAN+rVV10.", "r²SCAN+rVV10": 0.08, "PBEsol": 0.024, "RPBE": 0.068}, {"member": "Al(111)", "note": "Its own record lists a doubt.", "r²SCAN+rVV10": 0.062, "PBEsol": 0.033, "RPBE": 0.012}, {"member": "Zr(0001)", "note": "Its own record lists a doubt.", "PBEsol": 0.632, "r²SCAN+rVV10": 0.791, "RPBE": 0.907}, {"member": "Au(111)", "r²SCAN+rVV10": 0.659, "PBEsol": 0.633, "RPBE": 0.309}], "agreement": {"margin": 0.02, "all methods": {"on_each_member's_sign": {"agree": 3, "disagree": 0, "too_close_to_tell": 1}, "on_each_pair's_order": {"agree": 4, "disagree": 0, "too_close_to_tell": 2}}, "PBEsol against r²SCAN+rVV10": {"on_each_member's_sign": {"agree": 4, "disagree": 0}, "on_each_pair's_order": {"agree": 4, "disagree": 0, "too_close_to_tell": 2}, "mean_difference": -0.0675, "mean_absolute_difference_as_percent_of_the_mean_size": 17.0, "mean_absolute_difference_in_changes_between_members_as_percent_of_their_mean_size": 15.4}, "RPBE against r²SCAN+rVV10": {"on_each_member's_sign": {"agree": 3, "disagree": 0, "too_close_to_tell": 1}, "on_each_pair's_order": {"agree": 5, "disagree": 0, "too_close_to_tell": 1}, "mean_difference": -0.074, "mean_absolute_difference_as_percent_of_the_mean_size": 33.2, "mean_absolute_difference_in_changes_between_members_as_percent_of_their_mean_size": 51.9}}}, {"quantity": "adsorption energy, in eV", "methods_and_checks": ["Plane-wave PAW in the DFT code. Sites and paths were searched on a learned potential that was corrected to each member's first method, and were converged in every semilocal one, while any hybrid's values are single points. An adsorption energy is from the clean slab and the free atom, and is negative where the atom binds. Against 26 measured adsorption energies of metal atoms, nearly all on metals, r²SCAN+rVV10's median error is 26% (0.53 eV; always guessing the measured median gives 15%), and it binds too strongly in 21. That misses our mark of 10%."], "members": [{"member": "Mg(0001)", "note": "Its own record lists a doubt, and the adatom is only metastable on the surface. A rearranged structure has an adsorption energy of -7.15 eV in r²SCAN+rVV10.", "r²SCAN+rVV10": -3.862, "PBEsol": -4.715, "RPBE": -3.575}, {"member": "Al(111)", "note": "Its own record lists a doubt.", "r²SCAN+rVV10": -5.887, "PBEsol": -7.083, "RPBE": -5.733}, {"member": "Ti(0001)", "note": "Its own record lists a doubt.", "PBEsol": -9.066, "r²SCAN+rVV10": -7.755, "RPBE": -7.439}, {"member": "Ni(111)", "RPBE": -4.58, "r²SCAN+rVV10": -5.341}, {"member": "Cu(111)", "r²SCAN+rVV10": -3.885, "PBEsol": -4.324, "RPBE": -3.111}, {"member": "Zn(0001)", "note": "Its own record lists a doubt.", "r²SCAN+rVV10": -4.585, "PBEsol": -5.498, "RPBE": -4.351}, {"member": "Zr(0001)", "note": "Its own record lists a doubt.", "PBEsol": -8.757, "r²SCAN+rVV10": -7.724, "RPBE": -7.292}, {"member": "Ru(0001)", "r²SCAN+rVV10": -6.435, "PBEsol": -7.297, "RPBE": -5.784}, {"member": "Rh(111)", "note": "Its own record lists a doubt.", "PBEsol": -6.233, "r²SCAN+rVV10": -5.417, "RPBE": -4.742}, {"member": "Pd(111)", "note": "Its own record lists a doubt.", "PBEsol": -5.395, "r²SCAN+rVV10": -4.874, "RPBE": -4.026}, {"member": "Ag(111)", "r²SCAN+rVV10": -2.938, "PBEsol": -3.294, "RPBE": -2.142}, {"member": "Hf(0001)", "note": "Its own record lists a doubt.", "PBEsol": -8.797, "r²SCAN+rVV10": -7.814, "RPBE": -7.306}, {"member": "Re(0001)", "r²SCAN+rVV10": -6.904, "PBEsol": -7.71, "RPBE": -6.231}, {"member": "Os(0001)", "r²SCAN+rVV10": -6.763, "PBEsol": -7.595, "RPBE": -6.115}, {"member": "Ir(111)", "note": "Its own record lists a doubt.", "r²SCAN+rVV10": -5.766, "PBEsol": -6.525, "RPBE": -5.061}, {"member": "Pt(111)", "note": "Its own record lists a doubt.", "r²SCAN+rVV10": -5.53, "PBEsol": -5.976, "RPBE": -4.72}, {"member": "Au(111)", "r²SCAN+rVV10": -3.604, "PBEsol": -4.051, "RPBE": -2.82}], "agreement": {"margin": 0.02, "all methods": {"on_each_member's_sign": {"agree": 17, "disagree": 0}, "on_each_pair's_order": {"agree": 131, "disagree": 4, "too_close_to_tell": 1}}, "RPBE against r²SCAN+rVV10": {"on_each_member's_sign": {"agree": 17, "disagree": 0}, "on_each_pair's_order": {"agree": 131, "disagree": 4, "too_close_to_tell": 1}, "mean_difference": 0.592, "mean_absolute_difference_as_percent_of_the_mean_size": 10.6, "mean_absolute_difference_in_changes_between_members_as_percent_of_their_mean_size": 14.2}, "PBEsol against r²SCAN+rVV10": {"on_each_member's_sign": {"agree": 16, "disagree": 0}, "on_each_pair's_order": {"agree": 116, "disagree": 4}, "mean_difference": -0.786, "mean_absolute_difference_as_percent_of_the_mean_size": 14.0, "mean_absolute_difference_in_changes_between_members_as_percent_of_their_mean_size": 17.5}}}, {"quantity": "barrier for hopping, in the easiest direction, in eV", "methods_and_checks": ["Plane-wave PAW in the DFT code. Sites and paths were searched on a learned potential that was corrected to each member's first method, and were converged in every semilocal one, while any hybrid's values are single points. A barrier for hopping is the highest saddle on the lowest route that was found from the adatom's lowest site to a copy of it, less that site's energy. On flat faces, mostly of metals, r²SCAN+rVV10's barriers have a median error of 26% against 87 measurements, which misses our mark of 20%."], "members": [{"member": "Al(111)", "note": "Its own record lists a doubt.", "r²SCAN+rVV10": 0.369, "PBEsol": 0.511, "RPBE": 0.512}, {"member": "Ti(0001)", "note": "Its own record lists a doubt.", "PBEsol": 0.326, "r²SCAN+rVV10": 0.238, "RPBE": 0.273}, {"member": "Ni(111)", "RPBE": 0.073, "r²SCAN+rVV10": 0.09}, {"member": "Cu(111)", "r²SCAN+rVV10": 0.026, "PBEsol": 0.052, "RPBE": 0.037}, {"member": "Zn(0001)", "note": "Its own record lists a doubt.", "r²SCAN+rVV10": 1.114, "PBEsol": 1.105, "RPBE": 1.206}, {"member": "Zr(0001)", "note": "Its own record lists a doubt.", "PBEsol": 0.473, "r²SCAN+rVV10": 0.385, "RPBE": 0.402}, {"member": "Ru(0001)", "r²SCAN+rVV10": 0.684, "PBEsol": 0.687, "RPBE": 0.65}, {"member": "Rh(111)", "note": "Its own record lists a doubt.", "PBEsol": 0.383, "r²SCAN+rVV10": 0.232, "RPBE": 0.294}, {"member": "Pd(111)", "note": "Its own record lists a doubt.", "PBEsol": 0.094, "r²SCAN+rVV10": 0.13, "RPBE": 0.092}, {"member": "Ag(111)", "r²SCAN+rVV10": 0.055, "PBEsol": 0.036, "RPBE": 0.033}, {"member": "Hf(0001)", "note": "Its own record lists a doubt.", "PBEsol": 0.384, "r²SCAN+rVV10": 0.242, "RPBE": 0.293}, {"member": "Re(0001)", "r²SCAN+rVV10": 0.613, "PBEsol": 0.629, "RPBE": 0.613}, {"member": "Os(0001)", "r²SCAN+rVV10": 0.758, "PBEsol": 0.801, "RPBE": 0.761}, {"member": "Ir(111)", "note": "Its own record lists a doubt.", "r²SCAN+rVV10": 0.396, "PBEsol": 0.58, "RPBE": 0.479}, {"member": "Pt(111)", "note": "Its own record lists a doubt.", "r²SCAN+rVV10": 0.359, "PBEsol": 0.387, "RPBE": 0.361}, {"member": "Au(111)", "r²SCAN+rVV10": 0.131, "PBEsol": 0.113, "RPBE": 0.092}], "agreement": {"margin": 0.02, "RPBE against r²SCAN+rVV10": {"on_each_member's_sign": {"agree": 16, "disagree": 0}, "on_each_pair's_order": {"agree": 109, "disagree": 1, "too_close_to_tell": 10}, "mean_difference": 0.0218, "mean_absolute_difference_as_percent_of_the_mean_size": 11.1, "mean_absolute_difference_in_changes_between_members_as_percent_of_their_mean_size": 18.2}, "PBEsol against r²SCAN+rVV10": {"on_each_member's_sign": {"agree": 15, "disagree": 0}, "on_each_pair's_order": {"agree": 95, "disagree": 0, "too_close_to_tell": 10}, "mean_difference": 0.0553, "mean_absolute_difference_as_percent_of_the_mean_size": 17.3, "mean_absolute_difference_in_changes_between_members_as_percent_of_their_mean_size": 25.1}}}]}